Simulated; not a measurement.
{"formula": "W4Mo", "space_group": "I4/m", "property": "plasma frequency and Fermi velocity", "method": {"name": "r²SCAN", "program": "The DFT code and BoltzTraP2 26.3.1", "known_error": "In our tests on 28 metals, its plasma frequencies missed the measured ones by 13% in the median and were mostly too high, most of all in the magnets Fe and FeSn, at 1.7 and 2.6 times the measured."}, "notes": ["BoltzTraP2 interpolated the bands from 7503 irreducible k-points. The sums over the Fermi surface are at 300 K, without spin–orbit coupling. The plasma frequency is Drude's, unscreened. All electrons are taken to have one mean free path λ, which isn't calculated. Correlations that make electrons heavier are left out."], "structure": {"cell": {"a": 7.078, "c": 3.165}, "sites": [["W", "8h", 0.2002, 0.4003, 0], ["Mo", "2a", 0, 0, 0]], "relaxed_in": "r²SCAN", "starting_structure": "a calculated one from the Alexandria database"}, "values": {"plasma_frequency_eV": 7.17, "rms_fermi_velocity_1e5_m_per_s": 8.78, "resistivity_times_mean_free_path_1e-16_ohm_m2": 8.85, "lowest_plasma_frequency_eV": 7.17, "highest_plasma_frequency_eV": 7.18, "resistivity_times_mean_free_path_along_best_axis_1e-16_ohm_m2": 8.82, "resistivity_times_mean_free_path_along_worst_axis_1e-16_ohm_m2": 8.9}, "ground_state": {"method": "r²SCAN", "program": "dft", "energy_above_hull_meV_per_atom": 3, "magnetic_order": "none"}, "notes_on_the_results": {"notes": ["The plasma frequency is 7.17 eV in the ab plane and 7.18 along c, with a root mean square of 7.17. On their own k-mesh, these sums have 0.40 states per eV and atom at the Fermi level.", "The resistivity times λ is 8.82 × 10⁻¹⁶ Ω m² in the ab plane and 8.90 along c, with a harmonic mean of 8.85."]}, "run_times": {"this_property": ["r²SCAN single point with band energies, 6 runs (5 atoms, 648 k-points): from 12 s (bands at 143 k-points) to 20 s (bands at 404 k-points) on 4 vCPUs (AMD EPYC), summing to 98 s.", "r²SCAN single point with band energies, 7 runs (5 atoms, 648 k-points): from 11 s (bands at 1,076 k-points) to 16 s (bands at 1,876 k-points) on 16 vCPUs (AMD EPYC), summing to 91 s.", "BoltzTraP2, band interpolation and Boltzmann transport, 4 runs (5 atoms, 8 bands): from 14 s (143 irreducible k-points) to 55 s (2,639 irreducible k-points) on 4 vCPUs (AMD EPYC), summing to 98 s.", "BoltzTraP2, band interpolation and Boltzmann transport (5 atoms, 8 bands, 7,503 irreducible k-points): 4.0 min on 32 vCPUs (AMD EPYC).", "Together these used 2.8 vCPU-hours."]}}